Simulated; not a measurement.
{"formula": "Ca2MgPd", "space_group": "P4/mmm", "property": "plasma frequency and Fermi velocity", "method": {"name": "r²SCAN", "program": "The DFT code and BoltzTraP2 26.3.1", "known_error": "In our tests on 28 metals, its plasma frequencies missed the measured ones by 13% in the median and were mostly too high, most of all in the magnets Fe and FeSn, at 1.7 and 2.6 times the measured."}, "notes": ["BoltzTraP2 interpolated the bands from 1140 irreducible k-points. The sums over the Fermi surface are at 300 K, without spin–orbit coupling. The plasma frequency is Drude's, unscreened. All electrons are taken to have one mean free path λ, which isn't calculated. Correlations that make electrons heavier are left out."], "values": {"plasma_frequency_eV": 5.36, "rms_fermi_velocity_1e5_m_per_s": 6.46, "resistivity_times_mean_free_path_1e-16_ohm_m2": 12.5, "lowest_plasma_frequency_eV": 5.26, "highest_plasma_frequency_eV": 5.54, "resistivity_times_mean_free_path_along_best_axis_1e-16_ohm_m2": 10.6, "resistivity_times_mean_free_path_along_worst_axis_1e-16_ohm_m2": 13.7}, "structure": {"cell": {"a": 3.583, "c": 8.188}, "sites": [["Ca", "2g", 0, 0, 0.2937], ["Mg", "1c", 0.5, 0.5, 0], ["Pd", "1d", 0.5, 0.5, 0.5]], "relaxed_in": "r²SCAN", "starting_structure": "a calculated one from the Alexandria database"}, "ground_state": {"method": "r²SCAN", "program": "dft", "energy_above_hull_meV_per_atom": 95, "magnetic_order": "none"}, "notes_on_the_results": {"notes": ["The plasma frequency is 5.26 eV in the ab plane and 5.54 along c, with a root mean square of 5.36. On their own k-mesh, these sums have 0.69 states per eV and atom at the Fermi level.", "The resistivity times λ is 13.7 × 10⁻¹⁶ Ω m² in the ab plane and 10.6 along c, with a harmonic mean of 12.5."]}, "run_times": {"this_property": ["r²SCAN single point with band energies, 6 runs (4 atoms, 432 k-points): from 9 s (bands at 75 k-points) to 16 s (bands at 320 k-points) on 4 vCPUs (AMD EPYC), summing to 73 s.", "r²SCAN single point with band energies (4 atoms, 432 k-points, bands at 1,140 k-points): 10 s on 16 vCPUs (AMD EPYC).", "BoltzTraP2, band interpolation and Boltzmann transport, 4 runs (4 atoms): from 9 s (4 bands, 192 irreducible k-points) to 17 s (5 bands, 1,140 irreducible k-points) on 4 vCPUs (AMD EPYC), summing to 47 s.", "Together these used 11 vCPU-minutes."]}}